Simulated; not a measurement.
{"formula": "SnSi2O6", "space_group": "C2/c", "property": "elastic stiffness", "method": {"name": "r²SCAN, from the stresses under strains of about 1% with the atoms relaxed, at 0 K", "program": "dft", "known_error": "In our tests of r²SCAN on semiconductors and insulators without moments, the bulk modulus was typically 6% from the measured one (167 crystals), and the shear modulus 4%, mostly too high (57)."}, "notes": ["The constants are the independent ones, in Voigt's notation, with x along a and y in the plane of a and b.", "The first three moduli are a polycrystal's, as Hill's means of Reuss's and Voigt's bounds, and they give the sound speeds and the Debye temperature. The hydrostatic bulk modulus is a single crystal's, in the limit of zero pressure. The minimum conductivity is Cahill's estimate of what vibrations alone would carry in the same solid fully disordered, at high temperature, and isn't the crystal's.", "An elastically stable crystal can still have unstable vibrations.", "The values leave out spin–orbit coupling.", "The remaining notes are on the crystal's structure and ground state.", "The gap in r²SCAN is typically 20 to 30% too narrow, by our tests."], "values": {"bulk_modulus_GPa": 109, "shear_modulus_GPa": 66.0, "young_modulus_GPa": 165, "poisson_ratio": 0.25, "elastically_stable": true, "elastic_constants_GPa": {"C11": 190, "C12": 79.4, "C13": 44.2, "C22": 192, "C23": 67.5, "C33": 220, "C44": 54.4, "C55": 60.8, "C66": 86.3, "C15": 1.9, "C25": -7.6, "C35": -16.3, "C46": -6.4}, "density_g_per_cm3": 4.12, "hydrostatic_bulk_modulus_GPa": 108, "bulk_modulus_bounds_GPa": [108, 109], "shear_modulus_bounds_GPa": [64.2, 67.7], "universal_anisotropy_index": 0.28, "bulk_over_shear_modulus": 1.65, "young_moduli_along_x_y_z_GPa": [156, 147, 191], "linear_compressibilities_along_x_y_z_per_TPa": [3.37, 2.77, 3.1], "longitudinal_sound_speed_km_per_s": 6.91, "transverse_sound_speed_km_per_s": 4.0, "mean_sound_speed_km_per_s": 4.44, "debye_temperature_K": 575, "minimum_lattice_thermal_conductivity_W_per_m_K": 1.6}, "structure": {"cell": {"a": 9.703, "b": 8.918, "c": 5.355, "beta": 109.58}, "sites": [["Sn", "4e", 0, 0.1085, 0.25], ["Si", "8f", 0.1982, 0.4163, 0.2387], ["O", "8f", 0.1195, 0.0689, 0.6461], ["O", "8f", 0.143, 0.4934, 0.462], ["O", "8f", 0.1474, 0.2452, 0.1973]], "relaxed_in": "r²SCAN", "starting_structure": "a calculated one from the Materials Project"}, "ground_state": {"method": "r²SCAN", "program": "dft", "energy_above_hull_meV_per_atom": 52, "magnetic_order": "none"}, "run_times": {"this_property": ["r²SCAN relaxation in a fixed cell for the elastic constants, 9 runs (18 atoms, 90 k-points): from 8 s (2 steps) to 31 s (5 steps) on 16 vCPUs (AMD EPYC), summing to 2.2 min."]}}